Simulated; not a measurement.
{"formula": "SrAgF4", "space_group": "I4/mcm", "property": "magnetic ordering temperature, exchange couplings and magnons", "method": {"name": "r²SCAN fit to collinear orders' energies, with a classical Monte Carlo", "program": "The DFT code and UppASD 6.0.2", "known_error": "Our tests had too few crystals with such spins to give its error."}, "notes": ["The couplings are from the energies of collinear orders, with the relaxed crystal held. 14 runs were made, in cells of up to 24 atoms. The k-meshes have 30 to 75 points.", "The magnons are from linear spin-wave theory without anisotropy.", "The Curie–Weiss temperature is much rougher than an ordering temperature, and can have the wrong sign where couplings compete.", "A coupling's neighbours are the number of such pairs that an atom of its first site has, on average.", "With the same couplings, quantum spins S would have mean-field and Curie–Weiss temperatures (S + 1)/S times as large as these classical ones.", "The remaining notes are on the crystal's structure and ground state.", "r²SCAN can choose the wrong magnetic order, or give one to a crystal that really has none."], "caution": "The crystal's structure or ground state is in some doubt; see the notes after the results.", "values": {"neel_temperature_K": 10, "mean_field_temperature_K": 13, "curie_weiss_temperature_K": -9.3, "model_keeps_the_order": true, "magnon_bandwidth_meV": 8.2, "fastest_magnon_speed_km_per_s": 4.8, "slowest_magnon_speed_km_per_s": 2.6, "mean_spins_with_what_they_induce_μB": {"Ag": 1.0}, "chief_couplings": [{"pair": "Ag–Ag", "distance_Å": 4.07, "neighbours": 4, "spins": "parallel", "J_meV": 0.16}, {"pair": "Ag–Ag", "distance_Å": 5.57, "neighbours": 2, "spins": "opposed", "J_meV": 0.0}, {"pair": "Ag–Ag", "distance_Å": 5.76, "neighbours": 4, "spins": "parallel", "J_meV": -0.04}, {"pair": "Ag–Ag", "distance_Å": 6.9, "neighbours": 4, "spins": "opposed", "J_meV": -0.6}, {"pair": "Ag–Ag", "distance_Å": 6.9, "neighbours": 4, "spins": "opposed", "J_meV": -0.12}, {"pair": "Ag–Ag", "distance_Å": 8.01, "neighbours": 8, "spins": "opposed", "J_meV": 0.0}, {"pair": "Ag–Ag", "distance_Å": 8.14, "neighbours": 2, "spins": "parallel", "J_meV": -0.01}]}, "structure": {"cell": {"a": 5.756, "c": 11.136}, "sites": [["Ag", "4d", 0, 0.5, 0], ["Sr", "4a", 0, 0, 0.25], ["F", "16l", 0.1873, 0.6873, 0.129]], "relaxed_in": "r²SCAN", "starting_structure": "a calculated one, made by putting other elements into a structure from the Materials Project or the Crystallography Open Database and relaxing it with the learned potential PET-OMat"}, "ground_state": {"method": "r²SCAN", "program": "dft", "energy_above_hull_meV_per_atom": 0, "magnetic_order": "antiferromagnetic"}, "notes_on_the_results": {"notes": ["They are fitted to E = −Σ J e·e over pairs of unit vectors, so a positive J favours parallel spins. There are 7 couplings, out to 8.1 Å, which take in those of longer bonds. The fit misses the energies by 0.00 meV per spin, where those energies span 3.5 meV per spin. Divalent silver is like divalent copper, for which KCuF₃ came out over four times too warm, and it has hardly been tested here.", "All of one atom's couplings add up to: Ag +3.34 meV. In such a sum each counts as positive where it favours this order. In the model, parallel spins lie 2.9 meV per spin above this order, with the structure held.", "In the model this order is stable against every small turn, so no spiral, canting or other order lies lower.", "The remaining notes are on the crystal's structure and ground state.", "Without a U, the gap in r²SCAN of a compound with moments on an open d shell can be several times too narrow."]}, "run_times": {"this_property": ["r²SCAN single point, 11 runs (spin-polarised): from 10 s (12 atoms, 75 k-points) to 29 s (24 atoms, 36 k-points) on 4 vCPUs (AMD EPYC), summing to 3.9 min.", "r²SCAN single point, 3 runs (24 atoms, 30 k-points, spin-polarised): 9 to 12 s each on 16 vCPUs (AMD EPYC), summing to 31 s.", "UppASD, classical Heisenberg Monte Carlo temperature scan with the model's ground state and spin waves (4 spins and 56 couplings per cell, supercells of some thousands of spins): 16 s on 16 vCPUs (Intel Xeon).", "Together these used 28 vCPU-minutes."]}}